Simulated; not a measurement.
{"formula": "CaFe2Ga2C", "space_group": "P4/mmm", "property": "electric field gradients and quadrupole couplings", "method": {"name": "r²SCAN", "program": "dft", "known_error": "In our tests on 74 crystals, none a known magnet or with a U, 83 quadrupole couplings lay typically 10% from the measured ones, but small ones can be far off, and in four salts with nearly degenerate d orbitals Fe's Mössbauer splittings were mostly 1.6 to 3 times too large."}, "notes": ["The gradients are for atoms at rest. Vzz is the tensor's principal value of largest size. A coupling is the size of eQVzz/h, for the isotope's tabulated quadrupole moment Q (Stone, IAEA, INDC(NDS)-0833, 2021).", "The gradients are those of the magnetic state, whose order, uneven filling of the orbitals or slight distortion can give a site a gradient or an asymmetry that the structure's symmetry forbids. Where it makes a site's atoms differ, the largest is given. An NQR line leaves out the hyperfine field of that order, which would split it.", "The remaining notes are on the crystal's structure and ground state.", "r²SCAN puts the magnetic metals Cr, Fe and Co too low in energy beside many of their compounds, so one that has been made can seem unstable, most of all where that element is among its competing phases.", "r²SCAN can give a metal moments that are too large, or that the real one lacks, and can choose the wrong order."], "caution": "Some of these results are doubtful; see the notes after them.", "structure": {"cell": {"a": 3.898, "c": 5.661}, "sites": [["Ca", "1a", 0, 0, 0], ["Fe", "2e", 0, 0.5, 0.5], ["Ga", "2h", 0.5, 0.5, 0.2236], ["C", "1b", 0, 0, 0.5]], "relaxed_in": "r²SCAN", "starting_structure": "a calculated one from the Alexandria database"}, "values": {"sites": {"Ca": {"Vzz_1e21_V_per_m2": 0.53, "asymmetry": 0.09, "isotope": "43Ca", "quadrupole_coupling_size_MHz": 0.52, "highest_NQR_line_MHz": 0.111}, "Fe": {"Vzz_1e21_V_per_m2": -4.01, "asymmetry": 0.23}, "Ga": {"Vzz_1e21_V_per_m2": -2.24, "asymmetry": 0.1, "Vzz_axis": "along c (towards a neighbouring Ga)", "isotope": "69Ga", "quadrupole_coupling_size_MHz": 9.28, "highest_NQR_line_MHz": 4.65}, "C": {"Vzz_1e21_V_per_m2": 3.23, "asymmetry": 0.04}}}, "ground_state": {"method": "r²SCAN", "program": "dft", "energy_above_hull_meV_per_atom": 168, "magnetic_order": "antiferromagnetic"}, "notes_on_the_results": {"notes": ["By Löwdin's projections, Ga's p orbital along the axis of Vzz holds 0.81 electrons, and the two across it 0.81 each on average. These counts move charge from anions to cations, so they compare only between sites with like neighbours, and to about 0.03 electron. In our tests an imbalance of under 0.2 electron followed the gradient poorly.", "At Ca, Fe and C, a coarser mesh of k-points may change the gradient by up to a quarter, or by 0.04 × 10²¹ V/m² where it is small.", "The remaining notes are on the crystal's structure and ground state.", "In its magnetic order, a distortion strains the crystal by up to 1.3%, which is averaged out in the structure that is given."]}, "run_times": {"this_property": ["r²SCAN single point with electric field gradients, 2 runs (12 atoms, spin-polarised): 43 s (500 k-points) and 60 s (1,024 k-points) on 16 vCPUs (AMD EPYC).", "r²SCAN single point (12 atoms, 500 k-points, spin-polarised): 57 s on 16 vCPUs (AMD EPYC).", "Together these used 43 vCPU-minutes."]}}